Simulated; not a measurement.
{"material": "P4/nmm LaOF(001) on Im-3m Fe(100)", "what": "A dielectric film's permittivity, and the inverse capacitance of its ideal interface, calculated in r²SCAN+rVV10", "check_against_measurements": "The interface capacitance from this method failed its check against measurements, so it is only an ideal, abrupt interface's and shouldn't be taken for a real device's. On six measured capacitors it did worse than guessing, being about 60 m²/F too low for two of amorphous Al₂O₃, for which sapphire stood in, and from 7 too low to 9 too high for the others. The permittivities were far better than guessing, but also missed the bars that were set beforehand: the static one through a few crystals with soft modes, and the electronic one narrowly.", "cell": {"method": "Both lattices are from r²SCAN+rVV10 in VASP, and the electrode is strained to fit the film. This is the pair's smallest fit, whose faces needn't be those that would grow. The learned potential PET-MAD, with D3's dispersion, relaxed 32 placings and chose the endings and how the two lie. The potential has no spin, so it held the electrode rigid, with stand-ins for any Fe or Co. r²SCAN+rVV10 in our DFT code then relaxed the stack to 0.01 eV/Å, within any symmetry that it nearly had, and with the electrode's last 3 Å held where that potential left it. In DFT the electrode started as a ferromagnet. It wasn't searched for unstable modes, and nothing tests whether the two would react.", "film": {"bulk_lattice_lengths_A": [4.059, 4.059, 5.797], "atoms": 24, "thickness_between_outer_atoms_A": 22.3, "plane_at_the_interface_before_relaxing": "1 F"}, "electrode": {"bulk_lattice_lengths_A": [2.855, 2.855, 2.855], "atoms": 14, "thickness_between_outer_atoms_A": 8.5, "plane_at_the_interface_before_relaxing": "2 Fe", "strain_in_the_plane": "+0.5% and +0.5%"}, "shortest_distance_across": "2.03 Å, from the electrode's Fe to the film's F"}, "definitions": "The permittivity is along the film's normal. For a film of thickness t, 1/C per area is t/(ε ε₀) plus this one interface's inverse capacitance, and a capacitor's other interface adds its own. t counts from where the film would begin if all its atoms had the density of its middle, and each Å by which that plane is moved into the film adds 11.29/ε m²/F. A negative value only means that the film acts thinner than t. The added oxide thickness is the same quantity in Å of SiO₂. The electrode's imperfect screening is included. A small part of that, the Fermi level's rise within its bands, was worked out from its levels outside the program. Here t counts from 1.43 Å above the electrode's highest atom. Our DFT code's own output counts t from the input's dielectric_boundary, midway between the two sides, and lacks that small part, so it prints another value.", "with_relaxed_ions": {"method": "r²SCAN+rVV10, on 7×7 k-points with 0.15 eV of Gaussian smearing. A charged sheet over the film draws in 3×10¹² electrons per cm², and the values come from a straight line through the potential's change in the film. The ions relax in its field, at 0 K, with the film free along its normal and in shear but clamped in its plane. Constant forces cancel those that the first relaxation left.", "program": "Our DFT code (PAW, 500 eV)", "known_error": "The permittivity was a median of 4% from measurements at room temperature, on 39 crystals, but four of the five measured above 30 came out 18 to 110% too high. The inverse capacitance failed its check, and in trials on about 40 stacks a thicker film, a tighter relaxation or an electrode's finer k-mesh moved it by up to 0.8 m²/F, but for one that then fell into another structure.", "warnings": ["Some of these results are doubtful; see the notes after them."], "moment_of_the_cell_bohr_magnetons": 39.1, "errors_from_the_lines_bend_and_any_leak_alone": {"permittivity": 0.5, "inverse_capacitance_m2_per_F": 0.6}, "static_permittivity": 10.7, "inverse_interface_capacitance_m2_per_F": 0.2, "added_oxide_thickness_A": 0.1, "notes_on_the_results": {"warnings": ["The gate stack's results may be inaccurate because the permittivity varies by 5.0% near the middle of the film. Use a thicker film of one material."]}}, "with_frozen_ions": {"method": "r²SCAN+rVV10, on 7×7 k-points with 0.15 eV of Gaussian smearing. A charged sheet over the film draws in 3×10¹² electrons per cm², and the values come from a straight line through the potential's change in the film. The ions are frozen.", "program": "Our DFT code (PAW, 500 eV)", "known_error": "The permittivity was 5% too high on average, against 36 measured crystals. This inverse capacitance wasn't compared with measurements. A k-mesh twice as fine moved it by up to 0.3 m²/F on ten electrodes. VASP repeated it within 0.5 on five of the six stacks that had a value in both codes.", "warnings": ["Some of these results are doubtful; see the notes after them."], "moment_of_the_cell_bohr_magnetons": 39.1, "errors_from_the_lines_bend_and_any_leak_alone": {"permittivity": 0.06, "inverse_capacitance_m2_per_F": 0.8}, "electronic_permittivity": 3.15, "inverse_interface_capacitance_m2_per_F": -0.8, "added_oxide_thickness_A": -0.3, "notes_on_the_results": {"warnings": ["The gate stack's results may be inaccurate because the permittivity varies by 1.8% near the middle of the film. Use a thicker film of one material."]}}, "bulk_crystal": {"method": "The dielectric response of the film's bulk crystal in r²SCAN+rVV10, along the film's normal, at 0 K and in a fixed cell", "program": "our DFT code", "known_error": "Against measurements, the electronic value was 5% too high on average (41 crystals). The static one was a median of 5% off (43), but up to 60% too high where a mode is soft, and over three times too high in rutile.", "pressure_at_this_lattice_GPa": 0.3, "static_permittivity": 10.7, "electronic_permittivity": 3.15}, "structure": {"about": "As relaxed above. The first 24 atoms are the film's.", "cell_in_the_plane_A": [[4.059, 0.0], [0.0, 4.059]], "symbols": "F La O O La F F La O O La F F La O O La F F La O O La F Fe Fe Fe Fe Fe Fe Fe Fe Fe Fe Fe Fe Fe Fe", "positions_A": "-0.48 4.05 38.89; 3.57 2.02 37.55; 3.57 -0.01 36.14; 1.55 2.02 36.42; 1.55 4.05 35.01; -0.49 -0.01 33.31; 1.54 2.02 33.43; -0.49 2.02 31.72; -0.49 -0.01 30.44; 1.54 2.02 30.48; 1.54 -0.01 29.20; -0.49 -0.01 27.55; 1.54 2.02 27.57; -0.49 2.02 25.91; -0.49 -0.01 24.64; 1.54 2.02 24.67; 1.54 -0.01 23.40; -0.50 -0.01 21.73; 1.53 2.02 21.78; -0.49 2.02 20.11; -0.48 -0.01 18.80; 1.52 2.02 18.91; 1.60 -0.01 17.61; 2.83 2.02 16.56; 2.66 2.02 6.00; 2.66 4.05 7.42; 2.66 2.02 8.84; 2.66 4.05 10.26; 2.66 2.02 11.67; 2.65 4.05 13.11; 2.67 2.02 14.53; 0.63 4.05 6.00; 0.63 2.02 7.42; 0.63 4.05 8.84; 0.63 2.02 10.26; 0.63 4.05 11.67; 0.64 2.02 13.10; 0.61 4.05 14.36"}, "run_times": ["structure search with the learned potential PET-MAD and D3 (38 atoms): 57 s on 16 vCPUs (AMD EPYC).", "r²SCAN+rVV10 relaxation of the stack in our DFT code (38 atoms): 475 s on 16 vCPUs (AMD EPYC).", "r²SCAN+rVV10 gating of the stack with frozen ions in our DFT code (38 atoms): 787 s on 16 vCPUs (Intel Xeon).", "r²SCAN+rVV10 gating of the stack with relaxed ions in our DFT code (38 atoms): 841 s on 32 vCPUs (AMD EPYC).", "r²SCAN+rVV10 dielectric response of the bulk crystal in our DFT code (6 atoms): 29 s on 16 vCPUs (AMD EPYC)."]}